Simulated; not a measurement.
{"formula": "Sr2ZrPd3As4", "space_group": "P-4m2", "property": "relaxed structure and formation energy", "method": {"name": "r²SCAN", "program": "dft", "known_error": "On compounds other than oxides and halides in our tests, it missed measured formation enthalpies by 0.06 eV per atom and volumes by 1.6% on average. Its competing phases and elements may have used any of our builds. Put on one zero, their energies agreed within 0.13 meV per atom in nine of ten, but about one magnetic run in fifty ended in another state."}, "notes": ["A learned potential took the relaxation's first steps, and DFT finished it. No distortion of lower symmetry was looked for, except any that an order of spins or orbitals brings, so the crystal may be unstable against one.", "The hull is built from a list of measured and predicted phases of these elements, in the same method. Most of those were relaxed by a learned potential and then loosely by DFT, which in a few left the potential's cell as it was.", "In our tests the cohesive energies of 22 transition metals missed by 0.4 eV per atom on average, and a compound carries its elements' errors in proportion.", "The states at the Fermi level are averaged over about 0.1 eV.", "A label such as Pd1 counts that element's sites, in the structure's order.", "Our list of phases has no other structure of this formula, so none was compared."], "structure": {"cell": {"a": 4.412, "c": 10.805}, "sites": [["Sr", "2g", 0, 0.5, 0.2747], ["Zr", "1a", 0, 0, 0], ["Pd", "1b", 0.5, 0.5, 0], ["Pd", "2g", 0, 0.5, 0.6176], ["As", "1c", 0.5, 0.5, 0.5], ["As", "1d", 0, 0, 0.5], ["As", "2g", 0, 0.5, 0.8587]], "relaxed_in": "r²SCAN", "before_relaxation": {"source": "a calculated one from the Alexandria database", "space_group": "P-4m2", "cell": {"a": 4.409, "c": 11.002}, "sites": [["Sr", "2g", 0, 0.5, 0.2709], ["Zr", "1a", 0, 0, 0], ["Pd", "1b", 0.5, 0.5, 0], ["Pd", "2g", 0, 0.5, 0.6224], ["As", "1c", 0.5, 0.5, 0.5], ["As", "1d", 0, 0, 0.5], ["As", "2g", 0, 0.5, 0.8586]]}}, "values": {"formation_energy_eV_per_atom": -0.957, "energy_above_hull_meV_per_atom": 70, "cohesive_energy_eV_per_atom": 4.26, "band_gap_eV": 0.0, "states_at_fermi_level_per_eV_per_atom": 0.35, "unenhanced_sommerfeld_coefficient_mJ_per_K2_per_mol_of_atoms": 0.81, "density_g_per_cm3": 6.99, "volume_Å3_per_atom": 21.03, "magnetic_order": "none", "dimensions_of_bonding": 3, "is_polar": false, "nearest_neighbours_Å": {"Pd–As": 2.55, "Zr–As": 2.68, "Sr–As": 3.29}, "neighbours": {"Sr": "8 As (4 at 3.29 and 4 at 3.44 Å) and 4 Pd at 3.33 Å", "Zr": "4 As at 2.68 Å and 4 Pd at 3.12 Å [ZrAs₄ tetrahedron]", "Pd1": "4 As at 2.68 Å and 4 Zr at 3.12 Å [PdAs₄ tetrahedron]", "Pd2": "5 As (4 at 2.55 and 1 at 2.60 Å) [distorted PdAs₅ square pyramid]", "As1 and As2": "4 Pd at 2.55 Å and 4 Sr at 3.29 Å", "As3": "3 Pd (1 at 2.60 and 2 at 2.68 Å), 2 Zr at 2.68 Å and 4 Sr at 3.44 Å"}, "shortest_distances_of_other_pairs_Å": {"Sr–Zr": 3.7}, "lowest_mixture_of_other_formulas": [{"formula": "Sr2Pd3As3", "space_group": "Immm", "share_of_atoms": 0.8, "formation_energy_eV_per_atom": -0.951, "structure_is_by_analogy": true}, {"formula": "ZrAs", "space_group": "P6_3/mmc", "share_of_atoms": 0.2, "formation_energy_eV_per_atom": -1.332, "structure_is_from": "the Materials Project"}], "energy_above_that_mixture_meV_per_atom": 70}, "notes_on_the_results": {"notes": ["Through its 8 As, Sr shares faces with 4 Sr and 5 Pd, edges with 4 Sr, 2 Zr and 2 Pd, and corners with 4 Sr, 4 Zr and 8 Pd. Through its 4 As, Zr shares edges with 4 Sr and 4 Pd, and corners with 8 Sr, 4 Zr (Zr–As–Zr 111°) and 4 Pd. Through its 4 As, Pd1 shares edges with 4 Sr and 4 Zr, and corners with 8 Sr and 8 Pd (Pd–As–Pd 111 to 125°). Through its 5 As, Pd2 shares faces with 5 Sr, edges with 4 Pd, and corners with 4 Sr, 2 Zr and 6 Pd (Pd–As–Pd 120 to 125°).", "The formation energy is relative to fcc Sr (ferromagnetic in r²SCAN, unlike the real metal; the moments lower that metal by about 8 meV per Sr atom), ω-Zr (lower in r²SCAN than its usual form), fcc Pd (ferromagnetic in r²SCAN, unlike the real metal; the moments lower that metal by about 10 meV per Pd atom) and black As (not its usual form).", "No lower state came from starting with parallel or opposed spins."]}, "run_times": {"relaxation_and_ground_state": ["The learned potential PET-MAD, first guess at the structure, which DFT may not use (10 atoms): 10 s on 4 vCPUs (AMD EPYC).", "r²SCAN single point, 8 runs: from 11 s (10 atoms, 144 k-points, light settings) to 45 s (20 atoms, 72 k-points, spin-polarised, light settings) on 4 vCPUs (AMD EPYC), summing to 3.5 min.", "r²SCAN single point (20 atoms, 72 k-points, spin-polarised, light settings): 17 s on 16 vCPUs (AMD EPYC).", "r²SCAN relaxation (10 atoms, 196 k-points, 4 steps): 11 s on 16 vCPUs (AMD EPYC).", "r²SCAN single point with band energies (10 atoms, 256 k-points, bands at 121 k-points): 14 s on 16 vCPUs (AMD EPYC).", "Together these used 26 vCPU-minutes."]}}